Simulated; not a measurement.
{"formula": "Sc4SeS5", "space_group": "C2/m", "property": "point defect", "of": {"defect": "F on Se's site"}, "method": {"name": "HSE06 supercell at one k-point, with the atoms held where r²SCAN left them after a search in PBEsol, and corrected for its size", "program": "VASP 6.6.1, with our DFT code for the band gap and the permittivities, and pydefect 0.10.1 for the correction"}, "notes": ["Only the nearest neighbours are listed, so longer bonds may be left out.", "A shallow level's depth isn't the hybrid's own, since the model takes its mass and permittivity from the study in r²SCAN."], "caution": "Some of these results are doubtful; see the notes after them.", "values": {"host_band_gap_eV": 0.99, "stable_charges": [1, 0], "transition_levels": [{"charges": "+1/0", "above_valence_band_eV": 0.97, "below_conduction_band_eV": 0.02, "kind": "shallow donor"}]}, "structure": {"cell": {"a": 16.132, "b": 3.732, "c": 7.65, "beta": 105.49}, "sites": [["Sc", "4i", 0.1809, 0, 0.1175], ["Sc", "4i", 0.495, 0, 0.7297], ["Se", "2a", 0, 0, 0], ["S", "2c", 0, 0, 0.5], ["S", "4i", 0.3386, 0, 0.1343], ["S", "4i", 0.3379, 0, 0.674]], "relaxed_in": "r²SCAN", "starting_structure": "a calculated one from the Alexandria database"}, "ground_state": {"method": "r²SCAN", "program": "our DFT code", "energy_above_hull_meV_per_atom": 95, "magnetic_order": "none"}, "notes_on_the_results": {"notes": ["Charges from +1 to −1 were calculated, in a supercell of 50 atoms whose images lie 9.8 Å apart. There, at one mean-value k-point, away from Γ, VASP relaxed eleven defect structures with PBEsol, and then, with r²SCAN, the best at each charge that the defect held. A relaxation stops, often at its first step in the second functional, once it is predicted to gain under 4 meV more in the first or 8 meV in the second, and that gain is counted. One that runs out of steps may have up to 50 meV left. The size correction (after Kumagai and Oba) uses a static permittivity of 14 to 21 by axis, from our DFT code's perturbation theory with r²SCAN. That functional gives this crystal a direct gap of only 0.44 eV, so the permittivity is a rough one, from a coarse k-mesh that avoids the points of high symmetry.", "VASP then ran HSE06 on two of the defect's structures and on the perfect cell, with the atoms held. Those are the states that were stable in r²SCAN or might become so, and the hybrid hasn't tested any other charge. The valence-band top is the perfect cell's highest level, moved by r²SCAN's step from its k-point to the true top, and the gap of 1.0 eV is HSE06's by our DFT code.", "As the Fermi level rises through the gap, the defect's charge goes from +1 to 0. (+1/0) is shallow: no deeper state of its electron was found, and a hydrogen-like model with a calculated band mass of 0.44 free-electron masses binds it by roughly 0.018 eV. No negative state was found to be stable in the gap.", "Counting from the valence-band top, the study from r²SCAN's energies, in the same gap, has (+1/0) shallow, about 0.018 eV from the conduction-band bottom by a hydrogen-like model.", "At a charge of +1, it has 3 Sc at 2.16 to 2.48 Å, where Se had 6 Sc at 2.77 to 2.82 Å (of which 3 Sc are now 3.40 to 3.61 Å away), and lies 0.9 Å off the site.", "In HSE06 some of the charge is in a band at a charge of 0, so that state is left out.", "At a charge of −1 the extra electrons spread widely from each of the search's usual starting structures that settled in PBEsol, whose conduction band lies too low. So four distorted starting structures were relaxed again at a k-point where that band lies 0.26 eV higher. None gave a settled structure with those electrons localised in the gap. A DX centre isn't ruled out.", "These further numbers aren't settled. A state at a charge of 0 isn't counted, since some of the charge is in a band. If it is counted, then by HSE06's own states, at +1 and 0, (+1/0) lies 0.34 eV inside the conduction band. The energy of so spread an electron depends on the cell. At its one k-point, the perfect crystal's lowest empty level lies 0.70 eV above the conduction-band bottom, and the electron gains up to 0.12 eV by exchange with itself.", "The remaining notes are on the crystal's structure and ground state.", "In r²SCAN, a gap as narrow as this crystal's is often half the real one, or less."], "on_the_method": {"known_error": "Twenty donors' levels were 0.13 eV from measured ones on average, but the eight deeper than 0.1 eV were 0.3 off and the worst 1.2."}}, "run_times": {"this_property": ["Our DFT code, r²SCAN single point (10 atoms, 36 k-points): 7 s on 4 vCPUs (AMD EPYC).", "Our DFT code, HSE06 single point with band energies (10 atoms, 80 k-points, bands at 2 k-points): 2.3 min on 16 vCPUs (AMD EPYC).", "Our DFT code, r²SCAN single point with band energies (10 atoms, 96 k-points, bands at 4 k-points): 12 s on 4 vCPUs (AMD EPYC).", "Our DFT code, r²SCAN DFPT permittivity and Born charges with their ground state (10 atoms, 36 k-points): 82 s on 16 vCPUs (AMD EPYC).", "Our DFT code, r²SCAN DFPT Γ-point phonons with their ground state (10 atoms, 36 k-points): 5.0 min on 16 vCPUs (AMD EPYC).", "pydefect, finite-size charge corrections, 12 runs: 2 to 3 s each on 4 vCPUs, summing to 32 s.", "Its runs, timed or not, include those on the perfect crystal, and the semilocal search for the defect's structures."]}}